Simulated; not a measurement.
{"formula": "TiO2", "space_group": "P4_2/mnm", "property": "the electronic and static permittivities, Born charges and optical vibrations at Γ", "method": {"name": "the dielectric response, starting from the crystal as relaxed in RPBE", "program": "our DFT code", "run_in": "RPBE", "as_run": ["Our DFT code calculated the response to a field and the vibrations at Γ by perturbation theory in RPBE, for the relaxed crystal."], "by_quantity": ["birefringence: RPBE, of the electrons alone, at long wavelengths; in size", "refractive index: RPBE, of the electrons alone, at long wavelengths"], "in_general": "Perturbation theory gives the electronic permittivity and, except in most magnets, the Born charges. Where it can't take the ground state's functional, another stands in. Harmonic vibrations give the ions' part. Against measurements, r²SCAN's electronic permittivity was typically 5% off (HSE06's 2%), at worst 31% high or 66% low, and the top frequency 3%. Across 120 crystals, r²SCAN's static permittivity was typically 4% off below 20, and 21% above. Our DFT code gives the electrons' response and force constants. A repeat uses VASP. Our own scripts take slopes where runs give only forces or Berry phases, impose symmetry and sum rules, find the modes, and apply Gonze and Lee's formulas."}, "notes": ["Our DFT code calculated the response to a field and the vibrations at Γ by perturbation theory in RPBE, for the relaxed crystal."], "caution": "Some of these results are doubtful; see the notes after them.", "values": {"electronic_permittivity": 7.81, "static_permittivity": null, "refractive_index": 2.794, "birefringence": 0.304, "lowest_optical_vibration_at_Γ_in_cm⁻¹": -154, "highest_vibration_at_Γ_without_the_longitudinal_shift_in_cm⁻¹": 749, "highest_vibration_at_Γ_with_the_longitudinal_shift_in_cm⁻¹": 749}, "structure": {"cell": {"a": 4.688, "c": 2.979}, "sites": [["Ti", "2a", 0, 0, 0], ["O", "4f", 0.3059, 0.3059, 0]], "relaxed_in": "RPBE", "starting_structure": "a measured one from the Crystallography Open Database"}, "notes_on_the_results": {"notes": ["Electronic permittivity ε∞, with the ions held: 7.23 in the plane of a and b and 8.96 along c, with a mean of 7.81. Well below the gap and above the vibrations, the mean gives a refractive index of 2.794, and the birefringence is 0.304, with the higher index for a field along c.", "Born charges in e, as means over directions: Ti +6.71 (principal values +5.13, +7.17 and +7.83), O −3.35 (principal values −4.83, −3.91 and −1.32).", "The static permittivity is too unsure to count as a result. A vibration at Γ is imaginary, at 154i cm⁻¹, so in RPBE the crystal would distort, unless zero-point motion or heat holds it. The ions' response holds only at a minimum. Moving the atoms along the vibration at 154i cm⁻¹ would lower the space group to P4_2nm. From the electrons and the real vibrations alone, the static permittivity would be 9.28 in the plane of a and b and 8.96 along c, with a mean of 9.17.", "Optical vibrations at Γ, without the longitudinal shift, in cm⁻¹: 154i*, 136i* (×2), 92i, 156, 340, 344* (×2), 415 (×2), 416, 463* (×2), 549, 749. Those marked * are infrared-active. The lowest one's kinetic energy is 60% O and 40% Ti, and the highest one's 100% O. With the field that a long polar wave brings, the polar vibrations reach 722 cm⁻¹ at most, so the highest frequency is still the 749 of one that isn't polar."], "on_the_method": {"caveats": ["The static permittivity is too unsure to count as a result. A vibration at Γ is imaginary, at 154i cm⁻¹, so in RPBE the crystal would distort, unless zero-point motion or heat holds it."]}}, "run_times": {"this_calculation": ["Our DFT code, RPBE DFPT Γ-point phonons, permittivity and Born charges with their ground state (6 atoms, 216 k-points, 288-point k-mesh for the field's response in a reduced basis): 74 s on 4 vCPUs (Intel Xeon)."]}}